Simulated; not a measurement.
{"formula": "VNi6Pt2", "space_group": "C2/m", "property": "orbital make-up of the electronic states", "method": {"name": "r²SCAN, with Löwdin's projections of the states", "program": "our DFT code", "known_error": "In our tests on 61 crystals, our DFT code and VASP agreed within 0.05 eV on a centre and 1 point on a share nine times in ten, but another choice of orbitals often changes a share by 10 to 60% of itself, and typically moves a centre by 0.1 eV, or by 0.3 for an early metal's d and 0.7 for a metal's p."}, "notes": ["Our DFT code projects the states on free atoms' orbitals, made orthogonal by Löwdin's method, and our own script averages over energy, so counts and shares are approximate.", "A shell's centre is the mean energy of the middle 80% of its filled states, over all its element's atoms, and its marks are the means around their 10% and 90% points. Its count includes its share of the bonds, so a formally empty shell has one too.", "Energies are from the Fermi level, and states are counted down to −12 eV, or −17 for V 3d. A shell may have gaps between its marks, so its centre is a mean and needn't be a level. Weight in a distant band can pull a mark far out, and the centre too.", "Densities of states are of both spins, and are converged to about 5%, except beside narrow peaks and in dips. Those at the Fermi level are averaged over about 0.1 eV, so beside a steep edge they take in its tail.", "The rest of the states lies in shells that aren't named, such as most elements' outer s, or in no orbital, as between the atoms. Most metals' empty p shells aren't projected on, so their neighbours' counts and shares take in part of that weight.", "These states are calculated without spin–orbit coupling, which would split Pt 5d.", "The remaining notes are on the crystal's structure and ground state.", "r²SCAN can give a metal moments that are too large, or that the real one lacks, and can choose the wrong order."], "values": {"filled_shells": {"V 3d": {"electrons_per_atom": 3.9, "centre_eV": -2.77, "lower_mark_eV": -5.6, "upper_mark_eV": -0.5}, "Ni 3d": {"electrons_per_atom": 8.8, "centre_eV": -2.15, "lower_mark_eV": -4.3, "upper_mark_eV": -0.7}, "Pt 5d": {"electrons_per_atom": 9.0, "centre_eV": -4.3, "lower_mark_eV": -6.0, "upper_mark_eV": -1.4}}, "states_at_the_fermi_level_per_eV_per_atom": 0.9, "mean_states_per_eV_per_atom_in_ranges_from_the_fermi_level": {"−1.5 to 0 eV": 1.58, "−0.3 to 0 eV": 0.86, "0 to 0.3 eV": 1.05, "0 to 1.5 eV": 0.88}, "shares_at_the_fermi_level_percent": {"Ni 3d": 69, "V 3d": 12, "Pt 5d": 9, "the rest": 10}, "states_at_the_fermi_level_per_eV_per_atom_of_its_element": {"V 3d": 0.97, "Ni 3d": 0.93, "Pt 5d": 0.38}}, "structure": {"cell": {"a": 10.875, "b": 3.581, "c": 5.797, "beta": 108.44}, "sites": [["V", "2a", 0, 0, 0], ["Ni", "4i", 0.1193, 0, 0.6849], ["Ni", "4i", 0.226, 0, 0.3268], ["Ni", "4i", 0.3301, 0, 0.9973], ["Pt", "4i", 0.4442, 0, 0.6732]], "relaxed_in": "r²SCAN", "starting_structure": "a calculated one from the Alexandria database"}, "ground_state": {"method": "r²SCAN", "program": "our DFT code", "energy_above_hull_meV_per_atom": 32, "magnetic_order": "ferrimagnetic"}, "notes_on_the_results": {"notes": ["Within 1.5 eV of the Fermi level the density of states, per eV and atom and averaged over about 0.1 eV, is highest (2.35) at the lower end of that range. Within 1.5 eV of the Fermi level it is lowest (0.46) at the upper end of that range."]}, "run_times": {"this_property": ["Our DFT code, r²SCAN single point with density of states (9 atoms, 847 k-points, 4,332-point k-mesh for the density of states, spin-polarised): 3.0 min on 16 vCPUs (AMD EPYC)."]}}